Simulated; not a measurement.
{"formula": "ZrCoSb", "space_group": "F-43m", "property": "sound speeds, the Debye temperature, and rough estimates of the thermal conductivity", "method": {"name": "Christoffel's equation for sound, starting from the crystal as relaxed in r²SCAN+D4", "program": "dft", "run_in": "r²SCAN+D4", "by_quantity": ["Debye temperature, longitudinal speed of sound, transverse speed of sound: r²SCAN+D4, from the elastic constants"], "in_general": "The elastic constants, from strained cells in the ground state's own method, give the speeds and the Debye temperature. Cahill's model gives the conductivity of a glass, and Slack's formula a rough one for the crystal, with no scattering calculated and the anharmonicity guessed from Poisson's ratio. In our test on 51 measured crystals, with r²SCAN's elastic constants, Slack's was typically off by a factor of 2.6, either way. The ground state's own program gives the stresses. Our own scripts fit the elastic constants to them, and apply the published formulas."}, "structure": {"cell": {"a": 6.051}, "sites": [["Zr", "4a", 0, 0, 0], ["Co", "4c", 0.25, 0.25, 0.25], ["Sb", "4b", 0.5, 0.5, 0.5]], "relaxed_in": "r²SCAN+D4", "starting_structure": "a calculated one from the Open Quantum Materials Database"}, "values": {"longitudinal_sound_speed_of_a_polycrystal_in_km/s": 5.71, "shear_sound_speed_of_a_polycrystal_in_km/s": 3.28, "Debye_mean_of_the_sound_speeds_in_km/s": 3.63, "highest_sound_speed_in_any_direction_in_km/s": 6.05, "lowest_sound_speed_in_any_direction_in_km/s": 3.02, "acoustic_impedance_of_a_polycrystal_in_MRayl": 46.5, "Debye_temperature_from_the_elastic_constants_in_K": 409, "least_lattice_thermal_conductivity_at_300_K_by_Cahill's_model_in_W/(m_K)": 0.87, "lattice_thermal_conductivity_at_300_K_by_Slack's_formula_in_W/(m_K)": 36.5}, "notes_on_the_results": {"notes": ["Sound, from the elastic constants by the DFT code's r²SCAN+D4: in a polycrystal 5.71 km/s lengthwise and 3.28 in shear, from a bulk modulus of 149 GPa, a shear modulus of 87.8 GPa and a density of 8.15 g/cm³. Its acoustic impedance is 46.5 MRayl.", "The three waves' speeds in km/s are 6.05, 3.02 and 3.02 along a. Over all directions they range from 3.02 to 6.05.", "Debye temperature: 409 K, from a mean speed of 3.63 km/s, which is over the single crystal's directions and weights the slowest waves most.", "Cahill's model gives 0.87 W/(m K) at 300 K for the conductivity that its lattice would have as a glass, which is roughly the least that it could have.", "Slack's formula gives 36 W/(m K) at 300 K, for 3 atoms in the primitive cell and a Grüneisen parameter of 1.52, which is only guessed from Poisson's ratio, 0.25. No scattering of phonons was calculated.", "A scan of these strained cells with the program dftd4 found no sharp step in D4."]}, "run_times": {"this_calculation": ["r²SCAN+D4 relaxation in a fixed cell for the elastic constants, 3 runs (3 atoms, 7×7×7 k-mesh): from 3 s (1 step) to 9 s (3 steps) on 4 vCPUs, summing to 18 s.", "dftd4, D4 dispersion coefficients under strain (3 atoms): 1 s on 4 vCPUs (Intel Xeon).", "Together these used 76 vCPU-seconds."]}}